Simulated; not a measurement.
{"formula": "Zr2Co2Au", "space_group": "P4/mbm", "property": "altermagnetism and spin splitting", "method": {"name": "r²SCAN", "program": "The DFT code and BoltzTraP2 26.3.1", "known_error": "Its classing of a given order agreed with a second analysis for all 137 antiferromagnets in our tests, and r²SCAN overstated the largest splitting by 40% in the one metal that we set against photoemission (Yang et al., arXiv:2405.12575)."}, "notes": ["These values belong to the calculated collinear order, which may well not be the real one, and another order would have others.", "The remaining notes are on the crystal's structure and ground state.", "r²SCAN puts the magnetic metals Cr, Fe and Co too low in energy beside many of their compounds, so one that has been made can seem unstable, most of all where that element is among its competing phases.", "r²SCAN can give a metal moments that are too large, or that the real one lacks, and can choose the wrong order."], "structure": {"cell": {"a": 7.044, "c": 3.312}, "sites": [["Zr", "4g", 0.1786, 0.6786, 0], ["Co", "4h", 0.3821, 0.8821, 0.5], ["Au", "2b", 0, 0, 0.5]], "relaxed_in": "r²SCAN", "starting_structure": "a calculated one from the Open Quantum Materials Database"}, "values": {"is_altermagnet": true, "largest_spin_moment_within_a_sphere_μB": 1.27, "wave_type": "d", "mean_splitting_in_the_top_1_eV_of_filled_states_eV": 0.068, "mean_splitting_in_the_bottom_1_eV_of_empty_states_eV": 0.067, "largest_splitting_in_those_filled_states_eV": 0.559, "largest_spin_polarisation_of_a_current_percent": 48, "is_clearly_below_other_sorts_of_order": null, "best_other_order_less_best_altermagnet_meV_per_magnetic_atom": 13}, "ground_state": {"method": "r²SCAN", "program": "dft", "energy_above_hull_meV_per_atom": 26, "magnetic_order": "antiferromagnetic"}, "notes_on_the_results": {"notes": ["In the calculated order, spins are parallel out to 3.31 Å, and opposed in all of the Co–Co pairs at 3.98 Å and in none at 4.06 Å. The real crystal's pattern can be another.", "It is an altermagnet, of d-wave type. No translation or inversion takes one spin's atoms to the other's, but a fourfold rotation does. So the two spins' bands are split, with a sign that changes across two surfaces through Γ. Of the orders that were searched, the best that isn't an altermagnet lies 13 meV per Co higher. An order that alternates from cell to cell is no altermagnet. For each of the 5 distinct ways to double the cell, the one that is most like this order was also run, with no atom moved from this order's own relaxed structure. The lowest of those, which alternates across the (100) planes, lies 15 meV per Co higher. The energy that is given for the best other order counts the lowest of the doubled cells too.", "The splittings leave out spin–orbit coupling, and are between each band and the same band of the other spin at its k-point. A mean splitting is over a mesh of 1,009 k-points that is skewed to keep off the planes where symmetry allows no splitting. The largest splitting found in the top 1 eV of the filled states is 0.56 eV, between −0.39 and +0.17 eV from the Fermi level, at a point near k = (0.35, 0.22, 0.32). Bands are paired in order of energy, which understates a splitting where they cross. By BoltzTraP2, at 300 K and with one relaxation time for both spins, a current is polarised by up to 48%, one way along [1 1 0] and the other way along [1 −1 0]. Here k is in the reciprocal axes of the conventional cell."]}, "run_times": {"this_property": ["r²SCAN single point with band energies (10 atoms, 500 k-points, bands at 504 k-points, spin-polarised): 40 s on 16 vCPUs (AMD EPYC).", "BoltzTraP2, band interpolation and Boltzmann transport for one spin (10 atoms, 8 bands, 224 irreducible k-points): 3 s on 16 vCPUs (AMD EPYC).", "r²SCAN single point, 6 runs (spin-polarised): from 14 s (10 atoms, 320 k-points) to 49 s (20 atoms, 160 k-points) on 16 vCPUs (AMD EPYC), summing to 3.2 min.", "Together these used 63 vCPU-minutes."]}}